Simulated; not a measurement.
{"subject": "Si with Ti on 0.781% of the Si sites (3.9×10²⁰ cm⁻³)", "series": ["Dopants on 0.781% of the Si sites of Si (3.9×10²⁰ cm⁻³)", "Ti in Si"], "host": {"name": "Si", "space_group": "Fd-3m", "conventional_vectors_ang": {"a": [5.444, 0.0, 0.0], "b": [0.0, 5.444, 0.0], "c": [0.0, 0.0, 5.444]}, "about": "Its lattice was relaxed beforehand in our DFT code, with r²SCAN.", "conduction_edge_at": "0.83 of the way from Γ to X", "valence_edge_at": "Γ"}, "cell": {"about": "One neutral dopant in a periodic cell with the undoped lattice, so the dopants form an ordered array, all of them substitutional, with no pairs, clusters or compensating defects. It doesn't show whether so much can be dissolved, or how much of it would be active in a real sample. In particular, one neutral dopant can't form a negative DX centre by taking another's electron.", "formula": "Si127Ti", "nearest_dopants_apart_ang": 15.4, "vectors_ang": [[0.0, 10.889, 10.889], [10.889, 0.0, 10.889], [10.889, 10.889, 0.0]]}, "structure": {"method": "r²SCAN in VASP 6.6.1 (our patched build), on a k-mesh of 3×3×3, through Γ, with our own optimiser. PBEsol first relaxed 6 starts with no symmetry in a cell of 64 atoms: the dopant on its site, with its neighbours moved out or in, with a bond broken in either of two ways, and shaken. r²SCAN then relaxed the lowest few there, each with the symmetry that it nearly had, and the best once more with no symmetry and a bond stretched. The lowest, and up to three others that might be lower at this concentration, were then relaxed in this cell. A form with less symmetry is taken only if it's lower by about 0.03 eV. In r²SCAN, a dopant whose valence differs from the replaced atom's began with a moment, and unless one is given lost it, or was lower without it. A hybrid's own relaxation, which wasn't run, might trap a carrier that this leaves free.", "site": "Si site, beside 4 Si", "point_group": "-43m", "keeps_the_site's_symmetry": true, "dopant's_move_ang": 0.0, "bonds_ang": ["Si 2.499", "Si 2.499", "Si 2.499", "Si 2.499"], "the_replaced_atom's_bonds_ang": ["Si 2.357", "Si 2.357", "Si 2.357", "Si 2.357"], "atoms_near_the_dopant_ang": ["Ti 0.000 0.000 0.000", "Si -1.443 1.443 1.442", "Si 1.443 -1.443 1.443", "Si -1.443 -1.443 -1.443", "Si 1.443 1.443 -1.443", "Si 2.743 2.743 0.005", "Si -2.743 -2.743 0.005", "Si 2.743 0.005 2.743", "Si -0.005 -2.743 2.743", "Si -2.743 0.005 -2.743", "Si -0.005 2.743 -2.743", "Si 0.005 2.743 2.743", "Si -2.743 -0.005 2.743", "Si -2.743 2.743 -0.005", "Si 0.005 -2.743 -2.743", "Si 2.743 -0.005 -2.743", "Si 2.743 -2.743 -0.005"]}, "lattice_strain": {"method": "r²SCAN in VASP 6.6.1 (our patched build): the doped cell's stress, less the undoped cell's and corrected for the plane waves' cutoff and the forces left on its atoms, over the host's stiffness. This is the strain that would free the cell, to first order, averaged over the dopant's orientations. It includes the free carriers' own effect. The bands below are at the undoped lattice, and the gap's further change is the undoped host's under this strain, in r²SCAN.", "known_error": "Against measured lattices, for 17 dopants in Si, Ge, diamond, GaAs, GaSb and two oxides, the median error in the strain over the dopants' density was 0.25 Å³, or 9%, with every sign right, which passed our check. In those oxides, Nb's in SrTiO₃ was 1% too large, and Sn's in In₂O₃ 37% too small. It has no layered host.", "mean_linear_strain_percent": 0.124, "linear_strain_over_the_dopants'_density_ang3": 3.2, "gap's_further_change_eV": 0.006}, "bands": {"method": "Each method is a self-consistent run in VASP 6.6.1 (our patched build) on the structure above, with a Gaussian smearing of 0.08 eV and no spin–orbit coupling. Our own script unfolds its orbitals by projecting them on the host's Bloch states. A doped cell's band edge is where most of the weight of the host's edge state has gone, so the dopant's own states may lie in the gap beyond it. Where the dopant splits degenerate states, an edge or valley is the mean of those that fold onto one k-point of the cell. Changes are from the same cell with no dopant, and an edge's own shift is against the mean potential at the cores of the host's atoms beyond the dopant's neighbours. A share on an atom is that of the weight within all the atoms' spheres. Carriers count as free where over half of their orbital (or 35%, if that gives a whole number of them) lies on the host's few states nearest the edge, or nearly all on its nearest dozen, and the edge itself holds some. Two filled orbitals that share one such state evenly count as one. The plane waves reach 330 eV, with the PAW files Si_GW and Ti_sv. The array folds host states near the conduction edge onto each other, and the dopant's self-consistent potential mixes them. The scattering potential is the root-mean-square matrix element between those that first become nearly level, about 0.04 eV from the edge and 0.58 Å⁻¹ apart, times the cell's volume. Where a second band is nearly level at the same wavevector, the mean includes the element with it too, which may be zero by symmetry. In the Born approximation the rate of scattering between them goes as its square. It isn't a mobility, and says nothing of scattering between other states. It's left out where the dopant mixes them strongly with further levels. Levels are from the doped cell's valence edge, and their ranges are over the k-points that were run. The dopant's own are the states with over a quarter of their weight on it, within the energies that were looked at.", "known_error": "For 11 isovalent dopants in tetrahedral hosts and In₂O₃, HSE06's change of gap, with the lattice free, always had the measured sign, and a median error of 0.02 eV, or 18% (15 to 34% in the meta-GGAs). It missed our check on the differences between one host's dopants. In our tests on F in ZnO and Al in Si, a cutoff of 620 eV with finer grids moved the meta-GGAs' change of gap, Fermi level and mass by at most 1%. For Al in 54 atoms of Si, a finer k-mesh moved HSE06's by 3%, 1% and under 1%. The array's shape matters. For 147 dopants in two shapes of cell, scaled to one concentration, r²SCAN's change of gap differed by a median of 0.012 eV (28% of it), and for one in ten by over 0.04 eV, or more than its own size.", "HSE06, a screened hybrid": {"k_mesh": "2×2×2, through Γ", "spin": "It was run without spin.", "outcome": "It gives no free carriers.", "undoped_gap_eV": 1.143, "gap_change_eV": 0.015, "conduction_edge": {"shift_eV": -0.032, "weight_kept_percent": 86, "on_the_dopant_percent": 19.0}, "valence_edge": {"shift_eV": -0.047, "weight_kept_percent": 96, "on_the_dopant_percent": 4.8}, "gap_between_the_cell's_filled_and_empty_bands_at_the_k_points_run_eV": 1.155, "conduction_band_at_the_level_that_one_electron_for_each_dopant_would_reach": {"slope_over_the_undoped_band's": 0.95, "at_each_pair_of_k_points": [1.07, 0.95, 0.92, 0.91], "with_only_the_seven_nearest_put_down_to_the_array": 0.93, "with_the_array's_own_slowing": 0.83, "weight_kept_percent": 78, "on_the_dopant_percent": 22.0, "mostly_in_its_shell": "d", "on_the_replaced_atom_when_undoped_percent": 0.8}, "scattering_potential_for_electrons_eV_ang3": 44.0, "dopant's_own_levels": [{"shell": "d", "lies": "in the conduction band", "mean_eV": 1.81, "filled_percent": 0, "on_the_dopant_percent": 47}], "energies_looked_at_eV": [-1.1, 3.2]}, "r²SCAN, a meta-GGA": {"k_mesh": "5×5×5, through Γ", "spin": "It was run without spin.", "outcome": "It gives no free carriers.", "undoped_gap_eV": 0.779, "gap_change_eV": -0.033, "conduction_edge": {"shift_eV": -0.08, "weight_kept_percent": 63, "on_the_dopant_percent": 46.0, "split_between": [{"shift_eV": -0.08, "weight_percent": 63}, {"shift_eV": 0.142, "weight_percent": 21}, {"shift_eV": 0.242, "weight_percent": 10}]}, "valence_edge": {"shift_eV": -0.048, "weight_kept_percent": 95, "on_the_dopant_percent": 6.1}, "gap_between_the_cell's_filled_and_empty_bands_at_the_k_points_run_eV": 0.725, "dopant's_own_levels": [{"shell": "d", "lies": "in the conduction band", "mean_eV": 1.24, "range_eV": [0.73, 1.91], "filled_percent": 0, "on_the_dopant_percent": 51}], "energies_looked_at_eV": [-1.1, 2.7]}, "TASK, a meta-GGA made for band gaps": {"k_mesh": "5×5×5, through Γ", "spin": "It was run without spin.", "outcome": "It gives no free carriers.", "undoped_gap_eV": 1.024, "gap_change_eV": -0.037, "conduction_edge": {"shift_eV": -0.088, "weight_kept_percent": 60, "on_the_dopant_percent": 48.0, "split_between": [{"shift_eV": -0.088, "weight_percent": 60}, {"shift_eV": 0.13, "weight_percent": 22}, {"shift_eV": 0.237, "weight_percent": 13}]}, "valence_edge": {"shift_eV": -0.051, "weight_kept_percent": 95, "on_the_dopant_percent": 5.8}, "gap_between_the_cell's_filled_and_empty_bands_at_the_k_points_run_eV": 0.969, "dopant's_own_levels": [{"shell": "d", "lies": "in the conduction band", "mean_eV": 1.49, "range_eV": [0.97, 2.21], "filled_percent": 0, "on_the_dopant_percent": 53}], "energies_looked_at_eV": [-0.9, 3.0]}, "LAK, a meta-GGA made for gaps and bonding": {"k_mesh": "5×5×5, through Γ", "spin": "It was run without spin.", "outcome": "It gives no free carriers.", "undoped_gap_eV": 1.136, "gap_change_eV": -0.071, "conduction_edge": {"shift_eV": -0.114, "weight_kept_percent": 52, "on_the_dopant_percent": 55.0, "split_between": [{"shift_eV": -0.114, "weight_percent": 52}, {"shift_eV": 0.109, "weight_percent": 30}, {"shift_eV": 0.211, "weight_percent": 13}]}, "valence_edge": {"shift_eV": -0.043, "weight_kept_percent": 95, "on_the_dopant_percent": 6.2}, "gap_between_the_cell's_filled_and_empty_bands_at_the_k_points_run_eV": 1.04, "dopant's_own_levels": [{"shell": "d", "lies": "in the conduction band", "mean_eV": 1.53, "range_eV": [1.04, 2.18], "filled_percent": 0, "on_the_dopant_percent": 51}], "energies_looked_at_eV": [-1.1, 3.0]}}, "run_times": ["PBEsol relaxation of a doped cell in VASP, 6 runs (64 atoms): 270 to 349 s each on 8 vCPUs (AMD EPYC, Intel Xeon).", "r²SCAN relaxation of a doped cell in VASP, 2 runs (64 atoms): 309 to 954 s each on 16 vCPUs (AMD EPYC, Intel Xeon).", "r²SCAN relaxation of a doped cell in VASP, 2 runs (64 to 128 atoms): 567 to 601 s each on 32 vCPUs (Intel Xeon).", "r²SCAN stress of the doped cell in VASP (128 atoms): 3,797 s on 32 vCPUs (Intel Xeon).", "r²SCAN stress of the undoped cell in VASP (128 atoms): 2,045 s on 32 vCPUs (AMD EPYC).", "r²SCAN bands of the doped cell in VASP (128 atoms): 2,083 s on 32 vCPUs (AMD EPYC).", "r²SCAN bands of the undoped cell in VASP (128 atoms): 1,838 s on 32 vCPUs (AMD EPYC).", "TASK bands of the doped cell in VASP (128 atoms): 2,071 s on 32 vCPUs (AMD EPYC).", "TASK bands of the undoped cell in VASP (128 atoms): 1,522 s on 32 vCPUs (AMD EPYC).", "LAK bands of the doped cell in VASP (128 atoms): 1,591 s on 32 vCPUs (Intel Xeon).", "LAK bands of the undoped cell in VASP (128 atoms): 1,537 s on 32 vCPUs (AMD EPYC).", "HSE06 bands of the doped cell in VASP (128 atoms): 13,497 s on 32 vCPUs (Intel Xeon).", "HSE06 bands of the undoped cell in VASP (128 atoms): 13,068 s on 32 vCPUs (AMD EPYC)."]}